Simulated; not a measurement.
{"series": "Guests put into the same voids of amorphous Ta₄₀W₃₅Si₂₅, in which only the guest changes", "guest": "Ta", "host": "amorphous Ta₄₀W₃₅Si₂₅", "what": "One extra Ta atom, put in turn into each cell's roomiest void and the roomiest that lies 4.5 Å or more from that, and the lowest way that was found out of the place in which it comes to rest. That can be the site of a host atom, which it has pushed away. These are single hops, often uphill or with neighbours moving too, and not a path across the film.", "method": "Plane-wave PAW DFT in our DFT code, in neutral cells at the host's own lattice, with a Gaussian smearing of 0.1 eV and no vibrational terms. r²SCAN relaxed the atoms to about 0.025 eV/Å, and ran climbing-image elastic bands to 0.06, at the one k-point (¼, ¼, ¼) and without the program's default test that a top has only one unstable direction. Its energies are single points with a search for lower electronic states, on a shifted 2×2×2 mesh, with a smooth cutoff centred on 510 eV, and are extrapolated to no smearing. PBEsol and RPBE have the same structures, scaled to the host's volume in that functional, with no relaxation or search of their own, so a very low barrier can come out negative. They start from r²SCAN's state, or for a foreign guest from V to Ni afresh, with a moment on it.", "search": "The learned potential PET-MAD-S 1.6 let the guest fall, up to six times, to any lower state that it found within 2 Å or behind a barrier under 0.3 eV. It then pulled it in up to 16 directions until it rested in a well 2 Å or more away, and relaxed up to six of those paths. r²SCAN ran up to four of the lowest. From r²SCAN's start, another learned potential then made bands to up to 32 points around the guest, and r²SCAN ran up to three of the lowest. Where r²SCAN met a lower start, both searches proposed again from there, for up to six rounds in all. r²SCAN's lowest band from the last start that moves the guest 1.8 Å or more is given, with any that ends in a well preferred. In 1 of the voids a like guest's result pointed to a much lower path or site, so its path, or its whole structure with this guest in its place, was tried too, with more rounds from any lower start. ", "definitions": "The solution energy is the cell's with the guest, less the host's and that of an atom of the guest's element. Where the host relaxed to a lower state once the guest was taken out, that state is the reference (host_settled_by_eV). The barrier is the path's top over its start, and the top over the element is the sum of those two. Any settling of the glass along the path counts in its top and end. Where the guest's resting place includes the chief moves of a still lower state, which the same cell reached once a guest was taken out in another run, that one is the reference (host_settled_in_another_run_by_eV). An element's reference is its crystal, relaxed in each functional: body-centred cubic Ta. A rate is (kT/h) exp(−barrier/kT), with that prefactor assumed, for a guest that is already at the start. It ignores the hop back, and so is no rate of diffusion. Neighbours lie within 0.45 Å of the sum of the two covalent radii. Charges and volumes are Bader's, and are null where the program warned of unstable basins at or beside the guest, and for Be, whose charges proved erratic. Moments are Hirshfeld's, and in a host that is otherwise no magnet a small one on the cell alone may be an artefact. atoms_near lists those within 3.6 Å of the guest, by their x, y and z from it in Å. band is at the one k-point, and gives each image's distance of the guest from its start in Å, and its energy in eV. Of the other bands, an unfinished one was usually stopped as too high, so its top is no saddle, and one to no well ends under 0.05 eV below its top. band's_warnings are the program's own codes. estimated_change_at_a_relaxed_volume_eV comes from the pressures and the bulk modulus, and isn't included in any value.", "lab_check": "This missed its check. It rests on three loose measurements of Cu's activation energy, with a mark of 25% on average. The last probably includes the energy of solution, and our mean top over the element is 58% under it. We found no value that we could use for amorphous Ta–N, Ta–Si–N, Ti–Si–N, W–N or a carbide. In 32 scored cases in metallic glasses the same barrier was on average 53% off, and too low in all. So these single hops' barriers and rates shouldn't be taken for those of long-range diffusion. No solution energy was checked.", "known_errors": "Sites differ, so in nitrides and carbides a case's mean solution energy has a standard error of about 0.24 eV (34% of its typical size), and its mean barrier one of 0.23 eV (18%). In other hosts those are 0.16 eV (26%) and 0.18 eV (16%). A missed path leaves a barrier too high, and a missed site leaves a solution energy too high and usually its barrier too low. A settling of the glass that no run exposed counts as binding, and leaves a solution energy too low. The later rounds of the search lowered the first round's top by over 0.1 eV in 161 of 791 voids. In 5% of hops the motion across the top is chiefly the host's, so the barrier of the guest's own step may differ. In 15 cases, a search twice as hard from another seed moved 90 solution energies by a mean of 0.24 eV (31% of their mean size): 22 down and 14 up by over 0.1 eV, and at worst by 2.0. It moved 88 barriers by a mean of 0.29 eV (22% of their mean size): 22 down and 24 up by over 0.1 eV, and at worst by 2.5. It moved those 15 cases' mean barriers by a mean of 0.16 eV (12% of their mean size). Going from the one k-point to the mesh moved 1309 barriers of voids and vacancies by a mean of 0.05 eV (5% of their mean size), and a 3×3×3 mesh then moved 16 voids' barriers by a mean of 0.02 eV (1% of their mean size). VASP's r²SCAN, on the same structures, differed from 23 barriers by a mean of 0.005 eV (0.5% of their mean size). The test of a top's order left 13 voids' barriers unchanged, 12 of them in metallic glasses. Three more, in trial cells of nitrides, gave no comparison, as the repeat found a lower start. No larger cell was tried.", "the_host": {"cells": "3 periodic cells with no surface, chosen from four or five for a low energy and no strong Bragg peak, though so small a cell can be partly ordered or demixed. Learned potentials quenched them from the melt (NEP89, under 1 GPa, at about 4 and 60 K/ps). The learned PET-MAD-S 1.6 annealed each briefly and kept whichever of 570 or more local disturbances, swaps of unlike atoms among them, lowered it, and r²SCAN relaxed it to about zero stress. Such a glass can still settle further, and a deposited film can be more porous, less pure or crystalline.", "atoms_in_a_cell": {"Si": 25, "Ta": 40, "W": 35}, "in_r²SCAN_without_spin": {"density_g_cm3": 14.7, "one_cell's_rough_bulk_modulus_GPa": 240, "states_at_the_Fermi_level_per_eV_and_atom": 0.52, "mean_Bader_charges_e": {"Si": -0.92, "Ta": 0.78, "W": -0.23}}}, "over_the_voids": {"top_over_the_element_eV": {"count": 6, "mean": {"r²SCAN": 2.69, "PBEsol": 2.55, "RPBE": 2.56}, "r²SCAN's_range": [1.81, 3.53], "r²SCAN's_standard_error": 0.29, "methods'_agreement_beyond_0.05_eV": {"on_each_member's_sign": {"agree": 6, "disagree": 0}, "on_each_pair's_order": {"agree": 14, "disagree": 1}}}}, "voids": [{"cell": 1, "top_over_the_element_eV": {"r²SCAN": 1.81, "PBEsol": 1.84, "RPBE": 1.82}, "barrier_in_VASP_on_the_same_structures_eV": {"r²SCAN": 1.03}, "in_r²SCAN": {"start's_distance_from_the_void_Å": 0.9, "at_the_start": {"neighbours": {"Si": {"count": 3, "shortest_Å": 2.45, "mean_Å": 2.66}, "Ta": {"count": 7, "shortest_Å": 2.64, "mean_Å": 3.18}, "W": {"count": 4, "shortest_Å": 2.71, "mean_Å": 2.91}}, "charge_e": 0.5, "volume_Å³": 15.4, "moment_μB": 0.0, "atoms_near": "Si 2.21 1.04 0.19; Ta -1.50 2.15 -0.27; Si -0.32 -2.59 -0.69; W -2.34 -1.15 -0.74; Ta 2.12 -1.66 0.56; W -0.67 -0.35 -2.68; Si -2.48 0.21 1.35; W 1.21 0.41 2.53; Ta -0.60 -2.04 2.00; Ta 0.60 2.14 -2.34; W -1.09 1.79 2.58; Ta 0.91 3.06 1.32; Ta 2.72 0.14 -2.29"}, "host_atoms_displaced_over_1_Å_at_the_start": {"Si": 1, "Ta": 2}, "rise_in_the_cell's_pressure_on_insertion_GPa": 2.38, "estimated_change_at_a_relaxed_volume_eV": {"solution_energy": -0.12, "barrier": -0.05}, "at_the_top": {"neighbours": {"Si": {"count": 3, "shortest_Å": 2.47, "mean_Å": 2.66}, "Ta": {"count": 7, "shortest_Å": 2.6, "mean_Å": 3.16}, "W": {"count": 3, "shortest_Å": 2.54, "mean_Å": 2.72}}, "charge_e": 0.36, "volume_Å³": 15.7, "moment_μB": 0.0, "atoms_near": "Si 1.31 2.09 0.18; Si -1.21 -2.22 0.01; W -2.52 -0.08 -0.27; Ta 2.42 -0.53 0.78; W -0.89 0.50 -2.43; Ta 1.26 -1.49 -2.13; Ta -0.55 -1.47 2.47; Si -1.87 0.75 2.18; Ta -1.34 2.64 0.30; W 0.94 1.22 2.56; Ta 2.56 0.99 -1.92"}, "moving_most_across_the_top": "Si, 2.5 Å from the guest", "at_the_end": {"neighbours": {"Si": {"count": 4, "shortest_Å": 2.54, "mean_Å": 2.69}, "Ta": {"count": 6, "shortest_Å": 2.62, "mean_Å": 2.99}, "W": {"count": 5, "shortest_Å": 3.08, "mean_Å": 3.5}}, "charge_e": 0.51, "volume_Å³": 16.3, "moment_μB": 0.0}, "jump_Å": 3.04, "neighbours_left_behind": 7, "other_atoms_that_moved_over_1_Å": ["Si 1.8", "Ta 1.4", "Si 1.4", "Ta 1.1"], "band": [[0.0, 0.0], [0.2, 0.1], [0.7, 0.86], [0.8], [0.8, 0.68], [1.0], [1.4, 0.69], [1.4, 0.72], [1.5, 0.64], [2.2, 0.58], [3.0, -0.03]], "other_bands'_tops_eV": ["1.23", "1.91 (unfinished)", "3.28 (unfinished)", "2.25 (unfinished)"], "moved_with_spin": false, "rise_in_the_cell's_pressure_from_start_to_top_GPa": 0.49}}, {"cell": 1, "doubts": ["Some of these results are doubtful; see the notes after them."], "top_over_the_element_eV": {"r²SCAN": 2.27, "PBEsol": 2.18, "RPBE": 2.2}, "in_r²SCAN": {"start's_distance_from_the_void_Å": 0.7, "at_the_start": {"neighbours": {"Si": {"count": 4, "shortest_Å": 2.39, "mean_Å": 2.62}, "Ta": {"count": 4, "shortest_Å": 2.54, "mean_Å": 2.84}, "W": {"count": 5, "shortest_Å": 2.84, "mean_Å": 3.0}}, "charge_e": 0.43, "volume_Å³": 14.4, "moment_μB": 0.0, "atoms_near": "Si -0.03 -1.53 1.83; Si -1.03 -1.55 -1.56; Si -0.60 2.41 0.47; Ta 1.45 1.67 -1.25; Ta -1.94 1.14 -1.62; W 1.85 -1.29 -1.73; W -2.19 0.80 1.62; Ta 2.52 -0.86 1.24; W 0.26 1.07 2.73; W -2.47 -1.62 0.66; Ta 0.53 -3.04 -0.20; Si 2.30 1.76 1.24; W -0.07 -0.08 -3.33"}, "host_atoms_displaced_over_1_Å_at_the_start": {}, "rise_in_the_cell's_pressure_on_insertion_GPa": 2.43, "estimated_change_at_a_relaxed_volume_eV": {"solution_energy": -0.12, "barrier": -0.01}, "at_the_top": {"neighbours": {"Si": {"count": 4, "shortest_Å": 2.4, "mean_Å": 2.67}, "Ta": {"count": 4, "shortest_Å": 2.6, "mean_Å": 2.88}, "W": {"count": 5, "shortest_Å": 2.75, "mean_Å": 2.99}}, "charge_e": 0.44, "volume_Å³": 14.6, "moment_μB": 0.0, "atoms_near": "Si 0.12 -1.65 1.74; Si -0.81 -1.59 -1.67; Si -0.56 2.52 0.32; Ta 1.59 1.59 -1.31; W -2.21 -1.53 0.56; Ta -1.86 1.00 -1.77; W -2.16 1.02 1.56; Ta 2.56 -0.89 1.04; W 0.38 1.06 2.68; W 1.99 -1.31 -1.80; Si 2.49 1.75 1.13; Ta 0.64 -3.17 -0.33; W 0.06 -0.02 -3.47"}, "moving_most_across_the_top": "Si, 5.4 Å from the guest", "at_the_end": {"neighbours": {"Si": {"count": 4, "shortest_Å": 2.53, "mean_Å": 2.79}, "Ta": {"count": 6, "shortest_Å": 2.74, "mean_Å": 2.94}, "W": {"count": 3, "shortest_Å": 2.71, "mean_Å": 2.95}}, "charge_e": 0.56, "volume_Å³": 15.4, "moment_μB": 0.0}, "jump_Å": 2.81, "neighbours_left_behind": 7, "other_atoms_that_moved_over_1_Å": ["Ta 2.0", "Si 1.8", "Ta 1.4", "Si 1.1", "W 1.1", "W 1.0"], "band": [[0.0, 0.0], [0.0, 0.23], [0.2, 0.23], [0.2], [0.2, 0.31], [0.3, 0.01], [0.9, -0.19], [1.7, -0.33], [2.4, -0.66], [2.8, -1.34], [2.8, -1.58]], "other_bands'_tops_eV": ["1.26", "1.09 (unfinished)", "1.78 (unfinished)"], "moved_with_spin": false, "rise_in_the_cell's_pressure_from_start_to_top_GPa": 0.08}, "notes_on_the_results": {"doubts": ["The motion across the top is chiefly that of other atoms, so the barrier of the hopping atom's own step may differ."]}}, {"cell": 2, "top_over_the_element_eV": {"r²SCAN": 3.53, "PBEsol": 3.35, "RPBE": 3.25}, "in_r²SCAN": {"start's_distance_from_the_void_Å": 0.7, "at_the_start": {"neighbours": {"Si": {"count": 2, "shortest_Å": 2.42, "mean_Å": 2.53}, "Ta": {"count": 5, "shortest_Å": 2.56, "mean_Å": 2.87}, "W": {"count": 5, "shortest_Å": 2.53, "mean_Å": 2.96}}, "charge_e": 0.27, "volume_Å³": 15.1, "moment_μB": 0.0, "atoms_near": "Si -0.86 1.25 -1.89; W -1.29 0.84 2.01; Ta 2.13 0.06 -1.41; W 1.55 1.62 1.37; Si -1.79 -1.60 1.07; Ta 0.76 -1.21 2.41; Ta -1.72 -1.34 -1.85; Ta 0.35 -2.89 -0.26; W -0.78 2.91 0.29; Ta -2.99 1.09 -0.36; W 1.24 2.65 -1.39; Si 0.69 -1.92 -2.67; W 3.20 -0.47 0.99"}, "host_atoms_displaced_over_1_Å_at_the_start": {}, "rise_in_the_cell's_pressure_on_insertion_GPa": 2.72, "estimated_change_at_a_relaxed_volume_eV": {"solution_energy": -0.15, "barrier": -0.03}, "at_the_top": {"neighbours": {"Si": {"count": 2, "shortest_Å": 2.39, "mean_Å": 2.42}, "Ta": {"count": 6, "shortest_Å": 2.6, "mean_Å": 2.89}, "W": {"count": 5, "shortest_Å": 2.53, "mean_Å": 3.25}}, "charge_e": 0.22, "volume_Å³": 15.9, "moment_μB": 0.0}, "moving_most_across_the_top": "Si, 5.2 Å from the guest", "at_the_end": {"neighbours": {"Si": {"count": 2, "shortest_Å": 2.47, "mean_Å": 2.71}, "Ta": {"count": 7, "shortest_Å": 2.63, "mean_Å": 2.95}, "W": {"count": 3, "shortest_Å": 2.69, "mean_Å": 2.82}}, "charge_e": 0.34, "volume_Å³": 16.2, "moment_μB": 0.0}, "jump_Å": 2.17, "neighbours_left_behind": 5, "other_atoms_that_moved_over_1_Å": ["Si 2.0", "Ta 1.5"], "band": [[0.0, 0.0], [0.0, 0.22], [0.2, 0.7], [0.7, 1.43], [0.9, 1.46], [1.0, 1.39], [1.0, 1.36], [1.2, 1.1], [1.7, 0.7], [2.1, 0.1], [2.2, -0.11]], "other_bands'_tops_eV": ["1.46", "1.80", "2.99 (unfinished)", "4.03 (unfinished)"], "moved_with_spin": false, "rise_in_the_cell's_pressure_from_start_to_top_GPa": 0.27}}, {"cell": 2, "took_the_site_of_a_host_atom": "Si", "in_r²SCAN": {"start's_distance_from_the_void_Å": 1.7, "at_the_start": {"neighbours": {"Si": {"count": 2, "shortest_Å": 2.46, "mean_Å": 2.63}, "Ta": {"count": 7, "shortest_Å": 2.69, "mean_Å": 2.93}, "W": {"count": 3, "shortest_Å": 2.6, "mean_Å": 3.1}}, "charge_e": 0.28, "volume_Å³": 16.6, "moment_μB": 0.0, "atoms_near": "Si 0.36 -0.41 -2.40; W 0.51 2.37 0.95; Ta -1.69 -1.84 1.00; Ta 0.45 -0.30 2.70; Si 2.43 0.46 1.32; Ta 2.30 0.99 -1.28; Ta 1.88 -2.02 0.71; Ta -2.18 -0.76 -1.86; W -0.06 -2.73 -1.30; Ta -2.42 1.87 -0.64; Ta -0.12 2.06 -2.55"}, "host_atoms_displaced_over_1_Å_at_the_start": {"Si": 1}, "rise_in_the_cell's_pressure_on_insertion_GPa": 2.89, "estimated_change_at_a_relaxed_volume_eV": {"solution_energy": -0.18, "barrier": -0.05}, "at_the_top": {"neighbours": {"Si": {"count": 4, "shortest_Å": 2.62, "mean_Å": 2.66}, "Ta": {"count": 7, "shortest_Å": 2.5, "mean_Å": 3.04}, "W": {"count": 2, "shortest_Å": 2.61, "mean_Å": 3.06}}, "charge_e": 0.45, "volume_Å³": 15.6, "moment_μB": 0.0}, "moving_most_across_the_top": "Si, 2.6 Å from the guest", "at_the_end": {"neighbours": {"Si": {"count": 4, "shortest_Å": 2.67, "mean_Å": 2.71}, "Ta": {"count": 8, "shortest_Å": 2.53, "mean_Å": 3.12}, "W": {"count": 2, "shortest_Å": 2.63, "mean_Å": 2.97}}, "charge_e": 0.58, "volume_Å³": 15.5, "moment_μB": 0.0}, "jump_Å": 2.18, "neighbours_left_behind": 5, "other_atoms_that_moved_over_1_Å": ["Si 1.9", "Si 1.3"], "band": [[0.0, 0.0], [0.7, -0.01], [1.1, 0.41], [1.6, 0.69], [1.9, 0.59], [2.1, 0.8], [2.2, 0.7]], "band's_warnings": ["neb_end_point"], "other_bands'_tops_eV": ["1.14", "0.94 (unfinished)", "1.14 (unfinished)", "2.53 (unfinished)", "2.67 (unfinished)"], "moved_with_spin": false, "rise_in_the_cell's_pressure_from_start_to_top_GPa": 0.37}}, {"cell": 3, "doubts": ["Some of these results are doubtful; see the notes after them."], "top_over_the_element_eV": {"r²SCAN": 2.19, "PBEsol": 1.92, "RPBE": 2.11}, "host_settled_by_eV": {"r²SCAN": 0.33}, "in_r²SCAN": {"start's_distance_from_the_void_Å": 1.3, "at_the_start": {"neighbours": {"Si": {"count": 4, "shortest_Å": 2.62, "mean_Å": 2.92}, "Ta": {"count": 6, "shortest_Å": 2.58, "mean_Å": 2.96}, "W": {"count": 3, "shortest_Å": 2.71, "mean_Å": 3.21}}, "charge_e": 0.25, "volume_Å³": 17.3, "moment_μB": 0.0, "atoms_near": "Ta 0.98 1.44 -1.90; Si 0.90 2.33 0.78; Ta 0.03 -1.63 2.15; W 2.47 -1.01 0.48; Ta -2.67 0.51 0.68; Ta 0.13 -2.72 -0.64; Si -1.27 2.51 -0.62; Si -2.35 -1.51 -1.12; W -1.88 0.87 -2.40; Si 1.60 0.40 2.72; Ta -0.70 1.63 2.81; Ta 3.23 1.58 -0.08"}, "host_atoms_displaced_over_1_Å_at_the_start": {"Ta": 1}, "rise_in_the_cell's_pressure_on_insertion_GPa": 2.1, "estimated_change_at_a_relaxed_volume_eV": {"solution_energy": -0.12, "barrier": 0.01}, "at_the_top": {"neighbours": {"Si": {"count": 2, "shortest_Å": 2.55, "mean_Å": 2.63}, "Ta": {"count": 6, "shortest_Å": 2.61, "mean_Å": 3.04}, "W": {"count": 5, "shortest_Å": 2.85, "mean_Å": 3.21}}, "charge_e": 0.47, "volume_Å³": 16.9, "moment_μB": 0.0, "atoms_near": "Si 1.01 -0.86 -2.17; Ta -1.44 -2.17 0.22; Ta 0.34 2.58 -0.33; Si -2.62 0.41 -0.55; W 2.30 0.96 1.38; Ta -0.13 0.48 2.82; W -1.60 -1.15 -2.38; Ta 2.73 -1.56 -0.45; W 2.72 1.00 -1.43; W 1.90 -1.46 2.16; Ta -0.14 1.34 -2.95"}, "moving_most_across_the_top": "the guest", "at_the_end": {"neighbours": {"Si": {"count": 2, "shortest_Å": 2.51, "mean_Å": 2.63}, "Ta": {"count": 5, "shortest_Å": 2.62, "mean_Å": 2.93}, "W": {"count": 7, "shortest_Å": 2.82, "mean_Å": 3.21}}, "charge_e": 0.64, "volume_Å³": 15.9, "moment_μB": 0.0}, "jump_Å": 2.46, "neighbours_left_behind": 7, "other_atoms_that_moved_over_1_Å": ["Ta 2.2", "Ta 1.9", "Si 1.7", "Ta 1.4"], "band": [[0.0, 0.0], [0.3, 0.31], [0.8, 0.9], [1.2, 0.78], [1.4, 0.65], [1.5, 0.54], [1.7, 0.57], [1.9, 0.78], [2.1], [2.4, 0.44], [2.5, 0.22]], "other_bands'_tops_eV": ["1.91", "1.24 (unfinished)", "1.90 (unfinished)", "1.91 (unfinished)", "5.54 (unfinished)"], "moved_with_spin": false, "rise_in_the_cell's_pressure_from_start_to_top_GPa": -0.15}, "notes_on_the_results": {"doubts": ["The host settled by 0.3 eV around this guest, so its cell is no longer quite the one that other guests met."]}}, {"cell": 3, "took_the_site_of_a_host_atom": "Si", "top_over_the_element_eV": {"r²SCAN": 3.49, "PBEsol": 3.24, "RPBE": 3.3}, "host_settled_in_another_run_by_eV": {"r²SCAN": 0.33}, "in_r²SCAN": {"start's_distance_from_the_void_Å": 1.4, "at_the_start": {"neighbours": {"Si": {"count": 2, "shortest_Å": 2.83, "mean_Å": 2.88}, "Ta": {"count": 7, "shortest_Å": 2.72, "mean_Å": 3.04}, "W": {"count": 4, "shortest_Å": 2.71, "mean_Å": 2.85}}, "charge_e": 0.52, "volume_Å³": 16.2, "moment_μB": 0.0, "atoms_near": "W 0.70 -2.61 -0.15; Ta -1.14 2.45 -0.31; W -2.71 0.12 -0.21; Si -1.24 0.56 -2.49; Ta 0.85 -1.21 -2.46; Ta 2.90 -0.27 0.05; Si -0.02 2.12 2.03; Ta 1.14 -1.48 2.27; W -1.65 -2.02 -1.45; W 1.82 2.34 0.37; Ta 1.36 1.49 -2.45; Ta -1.87 -2.16 1.39; Ta -2.00 0.45 2.84"}, "host_atoms_displaced_over_1_Å_at_the_start": {"Si": 2, "Ta": 1}, "rise_in_the_cell's_pressure_on_insertion_GPa": 2.01, "estimated_change_at_a_relaxed_volume_eV": {"solution_energy": -0.11, "barrier": -0.04}, "at_the_top": {"neighbours": {"Si": {"count": 1, "shortest_Å": 2.43, "mean_Å": 2.43}, "Ta": {"count": 6, "shortest_Å": 2.59, "mean_Å": 2.96}, "W": {"count": 7, "shortest_Å": 2.7, "mean_Å": 3.24}}, "charge_e": 0.22, "volume_Å³": 16.3, "moment_μB": 0.0, "atoms_near": "Si -1.01 0.62 -2.12; Ta -0.92 1.85 1.56; Ta 1.39 -1.84 -1.22; W -2.33 -0.49 1.28; Ta 0.50 -0.64 2.60; Ta 2.04 0.93 -1.62; W -1.21 -2.55 -0.08; W 2.06 1.72 1.71; W -2.94 1.45 -0.43; W 1.08 -3.02 1.21; Ta 3.19 -0.85 1.23; W -1.01 3.07 -1.49; Ta -3.15 -1.11 -1.27"}, "moving_most_across_the_top": "Si, 2.4 Å from the guest", "at_the_end": {"neighbours": {"Si": {"count": 1, "shortest_Å": 2.56, "mean_Å": 2.56}, "Ta": {"count": 7, "shortest_Å": 2.76, "mean_Å": 2.93}, "W": {"count": 5, "shortest_Å": 2.79, "mean_Å": 2.93}}, "charge_e": 0.49, "volume_Å³": 15.4, "moment_μB": 0.0}, "jump_Å": 2.91, "neighbours_left_behind": 6, "other_atoms_that_moved_over_1_Å": ["Ta 2.9", "Si 2.6", "Si 2.6"], "band": [[0.0, 0.0], [0.1, 0.56], [0.2, 1.3], [0.5, 1.84], [1.0, 2.28], [1.2, 2.53], [1.4, 3.29], [1.8, 3.03], [2.5, 2.27], [2.8, 1.55], [2.9, 1.45]], "other_bands'_tops_eV": ["3.73", "3.75", "4.74 (unfinished)"], "proposed_paths_that_gave_no_band": 1, "moved_with_spin": false, "rise_in_the_cell's_pressure_from_start_to_top_GPa": 0.37}}], "run_times": ["a search for paths on the learned potential PET-MAD-S 1.6 (101 atoms): 4,734 s on 16 vCPUs (AMD EPYC).", "r²SCAN relaxations and elastic bands in our DFT code, for a guest in a void, 15 runs (101 atoms): 31 to 130 s each on one H100.", "searches for saddles and their ends with a learned potential, and not DFT, 7 runs (101 atoms): 16 to 98 s each on one shared H100.", "searches for lower electronic states, and single points in r²SCAN, PBEsol and RPBE, in our DFT code, 8 runs (100 to 101 atoms): 42 to 125 s each on one H100.", "a search for paths on the learned potential PET-MAD-S 1.6 (101 atoms): 1,616 s on 4 vCPUs (Intel Xeon).", "r²SCAN relaxation of an element's crystal in our DFT code (1 atoms): 11 s on 8 vCPUs (AMD EPYC).", "PBEsol relaxation of an element's crystal in our DFT code (1 atoms): 8 s on 8 vCPUs (AMD EPYC).", "RPBE relaxation of an element's crystal in our DFT code (1 atoms): 9 s on 8 vCPUs (AMD EPYC).", "searches for lower electronic states, and single points in r²SCAN, PBEsol and RPBE, in our DFT code, 2 runs (100 atoms): 38 to 43 s each on one H200."]}